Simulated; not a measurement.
{"material": "amorphous SiO₂/largely crystalline HfO₂ with an oxide layer of 50% Bi and 50% La", "family": "dipole layers between amorphous silica and largely crystalline hafnia", "design": {"dopant": "La", "codopant": "Bi", "share": 50}, "added_cations_1e14_per_cm2": {"Bi": 3.63, "La": 3.63}, "method": "Learned potentials made this structure. NEP89 quenched the two films, and PET-MAD relaxed them, and then, with every mass set to 25 u, melted the middle of the stack at 5000 K, held it at 3200 K for 4.5 ps, cooled it to 1400 K in 9 ps and then to 100 K, and relaxed it. r²SCAN at 500 eV (PAW, Γ point, dipole correction) then relaxed it for up to 12 steps, towards 0.12 eV/Å. Atoms tagged 0 stayed where the potentials put them, and those tagged 2 moved as one body. The undoped stacks' and crystalline oxides' values were calculated beforehand in the DFT code, with the same PAW files. A threshold shift is the vacuum step of a blank, which is the same stack with a layer of HfO₂, less this stack's.", "check_against_measurements": "This method missed its check: for six elements, differences between mean shifts were 0.32 V off, where 0.25 was allowed and predicting no change gives 0.44. That supports a large change's direction, and not its size. The other quantities are unchecked. No measured shift was compared for Bi.", "limits": "There is no silicon channel, gate metal or fixed charge, and the layer was put at the interface by hand. The potentials have no explicit long-range electrostatics. PET-MAD's energies favour large dipoles more than r²SCAN's do, so it probably exaggerates differences between layers. The slab's free faces can set its gap. The melt's height is fixed by an assumed volume for each oxide, which the added thickness mostly repeats.", "note": "This is one small glass. Its step scatters from glass to glass by 0.6 to 1.2 V, depending on the layer, so only the mean of many is a prediction. A state's shares are as the DFT code divides it among the atoms, and another division would give other shares.", "zero_of_the_shifts": "The blank only adds HfO₂ to HfO₂, which should shift nothing, yet its vacuum step lies 0.26 ± 0.05 V from that of the stack with no layer, for an unknown cause. So the zero of these shifts is unsure by about that much, and those from the blank were mostly more negative than the measured ones.", "threshold_shift_of_all_cells_V": {"mean": -0.727, "standard_error": 0.077, "cells": 128, "mean_from_the_stack_with_no_layer": -0.463}, "r2SCAN": {"vacuum_step_hafnia_less_silica_eV": -1.542, "slab_gap_eV": 2.717, "highest_filled_state_shares": {"O": 0.94, "Si": 0.06, "Hf": 0.0, "Bi": 0.0, "La": 0.0}, "lowest_empty_state_shares": {"O": 0.42, "Si": 0.01, "Hf": 0.1, "Bi": 0.39, "La": 0.09}, "threshold_shift_V": 0.147, "largest_force_left_eV_per_angstrom": 0.107, "dopants": {"Bi": {"effective_coordination_number": 3.39, "oxygen_bond_angstrom": 2.184, "share_of_its_oxygens_on_Si": 0.08, "share_of_its_oxygens_on_Hf": 0.67}, "La": {"effective_coordination_number": 5.12, "oxygen_bond_angstrom": 2.389, "share_of_its_oxygens_on_Si": 0.37, "share_of_its_oxygens_on_Hf": 0.47}}, "Si_O_Si_bridges": 44, "oxygens_on_one_Si": 8, "O_O_bonds": 0}, "structure_from_the_learned_potentials": {"cell_angstrom": [10.5, 10.5, 30.0], "elements": "O O Si O Si O O O O O Si Si O O O O O O O Si O O Si O O O O O Si O O O O Si O Si O Si O O Si O O O Si O O O Si O Si Si Si Si Si O O O O O O O O O Si Si Si Si O Si O Si O O O Hf O O O O O O O Hf Hf O O O O O Hf Hf O O O O O O Hf Hf O O Hf O Hf O O Hf Hf O Hf Hf O O Hf O Hf O O Hf O O O O O O Hf O Hf O O Hf O O O Hf O Hf Hf O O Hf Hf O Bi Bi O O O La O O Bi La O O O Bi La La O O O O", "tags": "11101100100001111100010011001010101110101001101101000000001100000111111121221212111222211121221111211111122112211222122221212222112211121122211211111111111111111111", "positions_angstrom": [[0.941, 3.814, 11.938], [10.303, 3.974, 9.613], [2.156, 0.641, 9.7], [2.556, 7.418, 8.952], [0.218, 2.882, 10.754], [7.747, 3.678, 12.647], [2.048, 0.667, 8.125], [3.734, 3.728, 6.191], [1.68, 9.587, 10.139], [0.396, 8.59, 7.907], [4.088, 7.032, 8.601], [5.14, 9.681, 7.072], [4.251, 5.845, 7.514], [3.517, 1.643, 12.948], [4.874, 10.161, 12.133], [7.912, 3.316, 16.274], [0.088, 7.45, 10.234], [1.067, 6.424, 12.302], [7.866, 5.01, 7.802], [4.957, 4.532, 6.876], [5.914, 10.472, 8.274], [8.012, 0.061, 9.872], [1.022, 4.642, 8.765], [4.654, 8.32, 7.812], [9.344, 1.985, 10.874], [6.308, 8.771, 10.352], [7.579, 8.41, 8.103], [7.849, 2.363, 8.542], [8.373, 5.015, 13.431], [9.134, 9.117, 6.03], [7.25, 5.652, 14.367], [1.551, 3.405, 7.853], [7.1, 4.174, 10.18], [1.189, 8.236, 9.255], [0.146, 2.988, 16.353], [10.162, 7.146, 11.832], [3.323, 3.785, 15.227], [7.139, 3.821, 8.622], [3.298, 5.512, 12.101], [9.204, 5.132, 5.659], [1.816, 5.169, 11.585], [6.347, 9.361, 5.997], [3.873, 10.435, 6.399], [1.998, 5.141, 9.955], [5.968, 8.94, 11.941], [7.524, 7.031, 5.916], [5.658, 4.98, 12.061], [1.362, 1.82, 10.431], [2.306, 0.413, 6.541], [3.656, 0.914, 10.313], [7.704, 5.474, 6.254], [7.001, 9.549, 9.097], [0.225, 5.644, 6.047], [2.143, 3.384, 6.311], [7.676, 8.526, 6.477], [5.615, 3.677, 8.092], [6.231, 4.824, 5.847], [2.024, 1.841, 5.808], [4.731, 6.477, 9.984], [10.094, 0.899, 8.435], [0.423, 7.21, 5.591], [0.58, 5.734, 7.64], [1.295, 9.807, 5.875], [1.266, 4.502, 5.482], [0.193, 8.676, 6.316], [4.7, 6.165, 11.579], [6.517, 3.7, 11.594], [8.887, 1.338, 9.265], [9.005, 6.076, 12.283], [9.27, 3.026, 15.4], [5.701, 2.268, 11.544], [4.451, 1.197, 11.724], [9.194, 6.989, 22.683], [3.544, 8.52, 19.96], [7.444, 9.742, 24.457], [5.697, 8.453, 24.077], [2.478, 9.043, 15.053], [2.199, 4.469, 22.493], [6.02, 7.968, 19.579], [3.948, 2.059, 24.516], [7.354, 3.146, 20.214], [5.438, 2.944, 17.547], [4.275, 8.576, 17.416], [9.201, 3.21, 24.081], [0.446, 0.625, 22.983], [5.702, 4.461, 22.496], [0.45, 2.059, 24.51], [7.385, 9.997, 16.886], [2.183, 6.004, 18.964], [3.973, 5.914, 17.008], [9.195, 8.454, 24.076], [0.364, 6.998, 19.27], [3.942, 9.743, 24.451], [7.446, 7.301, 24.504], [3.994, 3.169, 20.039], [3.885, 0.388, 20.97], [6.972, 6.999, 17.026], [0.578, 8.483, 20.547], [7.446, 5.87, 22.977], [9.349, 9.782, 20.377], [5.817, 5.45, 18.785], [0.702, 3.163, 20.139], [5.479, 9.763, 20.327], [2.264, 3.316, 18.036], [2.159, 9.893, 20.426], [3.943, 7.303, 24.503], [3.946, 4.498, 24.449], [2.275, 4.384, 20.286], [0.546, 1.992, 18.141], [0.442, 9.744, 24.448], [3.945, 5.872, 22.977], [7.506, 6.721, 18.992], [7.484, 5.681, 20.814], [7.45, 2.057, 24.518], [3.947, 0.625, 22.989], [0.448, 4.5, 24.444], [4.202, 6.894, 18.848], [5.7, 9.712, 22.498], [2.197, 6.992, 22.679], [5.701, 3.207, 24.084], [2.199, 1.739, 22.695], [3.462, 0.966, 16.437], [5.696, 6.985, 22.687], [8.973, 8.17, 19.122], [2.194, 9.715, 22.493], [9.198, 4.464, 22.494], [2.199, 3.211, 24.079], [5.699, 1.736, 22.702], [3.94, 1.92, 18.259], [7.437, 10.496, 20.691], [9.197, 1.74, 22.697], [7.448, 0.622, 22.99], [0.452, 5.625, 20.849], [9.32, 5.614, 18.829], [1.064, 8.331, 17.77], [2.195, 8.455, 24.072], [9.32, 2.811, 18.674], [5.726, 4.254, 20.411], [0.445, 5.874, 22.971], [7.451, 4.498, 24.452], [9.19, 9.715, 22.497], [9.278, 4.096, 20.24], [2.54, 9.643, 16.869], [0.447, 7.304, 24.499], [2.271, 1.897, 14.664], [2.177, 4.937, 16.502], [0.392, 0.485, 20.896], [9.536, 4.298, 14.356], [5.036, 7.589, 12.314], [7.38, 1.68, 18.06], [10.157, 8.556, 12.589], [4.038, 5.698, 20.774], [9.719, 9.46, 16.862], [5.99, 4.774, 16.102], [0.787, 0.394, 16.613], [2.223, 0.597, 18.776], [7.211, 9.259, 12.874], [6.044, 8.639, 16.071], [9.079, 0.275, 12.779], [2.039, 9.175, 12.861], [0.866, 0.413, 13.168], [5.335, 0.554, 18.825], [9.102, 1.595, 14.658], [9.6, 0.253, 18.548]]}, "structure_after_r2SCAN": {"cell_angstrom": [10.5, 10.5, 30.0], "elements": "O O Si O Si O O O O O Si Si O O O O O O O Si O O Si O O O O O Si O O O O Si O Si O Si O O Si O O O Si O O O Si O Si Si Si Si Si O O O O O O O O O Si Si Si Si O Si O Si O O O Hf O O O O O O O Hf Hf O O O O O Hf Hf O O O O O O Hf Hf O O Hf O Hf O O Hf Hf O Hf Hf O O Hf O Hf O O Hf O O O O O O Hf O Hf O O Hf O O O Hf O Hf Hf O O Hf Hf O Bi Bi O O O La O O Bi La O O O Bi La La O O O O", "tags": "11101100100001111100010011001010101110101001101101000000001100000111111121221212111222211121221111211111122112211222122221212222112211121122211211111111111111111111", "positions_angstrom": [[0.961, 3.802, 11.937], [10.301, 3.989, 9.615], [2.134, 0.642, 9.69], [2.556, 7.418, 8.952], [0.227, 2.889, 10.741], [7.666, 3.669, 12.598], [2.048, 0.667, 8.125], [3.734, 3.728, 6.191], [1.648, 9.592, 10.121], [0.396, 8.59, 7.907], [4.088, 7.032, 8.601], [5.14, 9.681, 7.072], [4.251, 5.845, 7.514], [3.599, 1.75, 12.846], [4.826, 10.114, 12.098], [7.838, 3.438, 15.936], [0.096, 7.431, 10.182], [0.954, 6.4, 12.292], [7.866, 5.01, 7.802], [4.957, 4.532, 6.876], [5.914, 10.472, 8.274], [8.015, 0.066, 9.869], [1.022, 4.642, 8.765], [4.654, 8.32, 7.812], [9.346, 2.007, 10.859], [6.328, 8.769, 10.358], [7.579, 8.41, 8.103], [7.849, 2.363, 8.542], [8.313, 5.072, 13.23], [9.134, 9.117, 6.03], [7.214, 5.819, 14.093], [1.551, 3.405, 7.853], [7.092, 4.206, 10.166], [1.189, 8.236, 9.255], [0.091, 3.201, 16.13], [10.088, 7.129, 11.735], [3.307, 3.926, 14.958], [7.139, 3.821, 8.622], [3.221, 5.68, 12.113], [9.204, 5.132, 5.659], [1.781, 5.19, 11.583], [6.347, 9.361, 5.997], [3.873, 10.435, 6.399], [1.998, 5.141, 9.958], [5.956, 8.924, 11.935], [7.524, 7.031, 5.916], [5.484, 4.83, 11.991], [1.388, 1.848, 10.42], [2.306, 0.413, 6.541], [3.65, 0.863, 10.263], [7.704, 5.474, 6.254], [7.001, 9.549, 9.097], [0.225, 5.644, 6.047], [2.143, 3.384, 6.311], [7.676, 8.526, 6.477], [5.615, 3.677, 8.092], [6.231, 4.824, 5.847], [2.024, 1.841, 5.808], [4.738, 6.482, 9.978], [10.11, 0.912, 8.465], [0.423, 7.21, 5.591], [0.58, 5.734, 7.64], [1.295, 9.807, 5.875], [1.266, 4.502, 5.482], [0.193, 8.676, 6.316], [4.681, 6.148, 11.562], [6.465, 3.638, 11.524], [8.89, 1.348, 9.268], [8.907, 6.054, 12.018], [9.244, 3.162, 15.162], [5.761, 2.161, 11.406], [4.461, 1.16, 11.65], [9.142, 7.223, 22.225], [3.469, 8.745, 19.476], [7.393, 9.975, 23.999], [5.645, 8.686, 23.619], [2.54, 9.124, 14.812], [2.147, 4.703, 22.036], [5.98, 8.162, 19.173], [3.896, 2.293, 24.058], [7.279, 3.357, 19.847], [5.408, 3.186, 17.291], [4.312, 8.79, 17.035], [9.149, 3.444, 23.624], [0.394, 0.859, 22.525], [5.65, 4.694, 22.039], [0.398, 2.293, 24.052], [7.386, 10.179, 16.42], [2.117, 6.234, 18.509], [3.897, 6.159, 16.574], [9.143, 8.687, 23.618], [0.292, 7.218, 18.827], [3.89, 9.977, 23.993], [7.394, 7.535, 24.046], [3.932, 3.38, 19.688], [3.837, 0.595, 20.521], [6.936, 7.206, 16.586], [0.515, 8.698, 20.119], [7.394, 6.104, 22.519], [9.301, 9.99, 19.914], [5.767, 5.672, 18.33], [0.64, 3.41, 19.748], [5.43, 9.958, 19.883], [2.232, 3.555, 17.709], [2.105, 10.092, 20.003], [3.892, 7.537, 24.045], [3.894, 4.732, 23.991], [2.228, 4.619, 19.828], [0.494, 2.205, 17.88], [0.39, 9.978, 23.99], [3.893, 6.106, 22.519], [7.46, 6.94, 18.519], [7.441, 5.894, 20.36], [7.398, 2.291, 24.06], [3.895, 0.859, 22.531], [0.396, 4.734, 23.987], [4.168, 7.112, 18.397], [5.648, 9.945, 22.041], [2.145, 7.225, 22.221], [5.649, 3.441, 23.626], [2.147, 1.973, 22.237], [3.467, 1.166, 16.071], [5.644, 7.219, 22.229], [8.914, 8.376, 18.709], [2.142, 9.949, 22.035], [9.147, 4.698, 22.036], [2.147, 3.445, 23.621], [5.648, 1.97, 22.244], [3.895, 2.144, 17.908], [7.385, 10.71, 20.207], [9.145, 1.974, 22.24], [7.396, 0.856, 22.532], [0.394, 5.874, 20.405], [9.266, 5.814, 18.376], [1.014, 8.58, 17.363], [2.143, 8.689, 23.615], [9.231, 2.956, 18.371], [5.668, 4.47, 19.952], [0.394, 6.108, 22.514], [7.399, 4.731, 23.994], [9.138, 9.948, 22.039], [9.183, 4.336, 19.828], [2.577, 9.835, 16.574], [0.395, 7.538, 24.041], [2.192, 2.03, 14.399], [2.108, 5.137, 16.113], [0.336, 0.72, 20.42], [9.528, 4.42, 14.118], [5.102, 7.538, 12.315], [7.326, 1.817, 17.686], [10.053, 8.526, 12.504], [3.98, 5.934, 20.322], [9.753, 9.748, 16.334], [5.862, 4.92, 15.728], [0.859, 0.626, 16.22], [2.192, 0.827, 18.394], [7.159, 9.281, 12.913], [6.039, 8.834, 15.596], [9.081, 0.262, 12.662], [2.01, 9.078, 12.7], [0.88, 0.369, 12.988], [5.273, 0.735, 18.385], [9.164, 1.681, 14.489], [9.578, 0.443, 18.081]]}, "run_times": ["melt and quench of 2 cells with the learned potential PET-MAD, 64 runs (164 atoms): 2,328 to 7,603 s each on 4 vCPUs (AMD EPYC, Intel Xeon).", "r²SCAN relaxation, 128 runs (164 atoms): 131 to 1,027 s each on 16 vCPUs (AMD EPYC, Intel Xeon).", "HSE06 single point, 4 runs (164 atoms): 417 to 1,067 s each on 16 vCPUs (AMD EPYC, Intel Xeon)."]}